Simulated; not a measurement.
{"formula": "Mg2RuZn3", "space_group": "R-3m", "property": "electric field gradients and quadrupole couplings", "method": {"name": "r²SCAN", "program": "dft", "known_error": "In our tests on 74 crystals, 83 quadrupole couplings of various elements lay typically 10% from the measured ones, and within 25% four times in five, though small ones can be far off."}, "notes": ["The gradients are for atoms at rest. Vzz is the tensor's principal value of largest size. A coupling is the size of eQVzz/h, for the isotope's tabulated quadrupole moment Q (Stone, IAEA, INDC(NDS)-0833, 2021)."], "caution": "Some of these results are doubtful; see the notes after them.", "values": {"sites": {"Mg": {"Vzz_1e21_V_per_m2": 1.9, "asymmetry": 0.0, "isotope": "25Mg", "quadrupole_coupling_size_MHz": 9.16, "highest_NQR_line_MHz": 2.75}, "Ru": {"Vzz_1e21_V_per_m2": -4.39, "asymmetry": 0.0, "isotope": "101Ru", "quadrupole_coupling_size_MHz": 48.9, "highest_NQR_line_MHz": 14.7}, "Zn": {"Vzz_1e21_V_per_m2": -11.0, "asymmetry": 0.04, "Vzz_axis": "towards a neighbouring Ru", "isotope": "67Zn", "quadrupole_coupling_size_MHz": 32.6, "highest_NQR_line_MHz": 9.77}}}, "structure": {"cell": {"a": 5.056, "c": 12.786}, "sites": [["Mg", "6c", 0, 0, 0.3653], ["Ru", "3a", 0, 0, 0], ["Zn", "9d", 0.5, 0, 0.5]], "relaxed_in": "r²SCAN", "starting_structure": "a calculated one from the Alexandria database"}, "ground_state": {"method": "r²SCAN", "program": "dft", "energy_above_hull_meV_per_atom": 0, "magnetic_order": "none"}, "notes_on_the_results": {"notes": ["Among the atoms of Zn, Vzz lies along 3 different directions.", "At Mg and Ru, a coarser mesh of k-points may change the gradient by up to a quarter, or by 0.04 × 10²¹ V/m² where it is small."]}, "run_times": {"this_property": ["r²SCAN single point with electric field gradients (6 atoms, 16×16×16 k-mesh): 12 s on 16 vCPUs (AMD EPYC).", "r²SCAN single point with electric field gradients (6 atoms, 2,000 k-points): 21 s on 4 vCPUs (AMD EPYC).", "Together these used 4.6 vCPU-minutes."]}}